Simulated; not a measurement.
{"formula": "Rb2CdGaSb2", "space_group": "Ibam", "property": "Bader charges", "method": {"name": "r²SCAN+rVV10, with Bader's analysis of the density", "program": "our DFT code", "known_error": "In our tests on over 100 crystals, our DFT code's and VASP's mean charges of an element differed by 0.01 e in the median, and by about 0.3 e at most, in perchlorates, where our DFT code's match a calculation with all the electrons."}, "notes": ["A Bader charge is not an oxidation state: in a salt it's usually smaller, and in an alloy it also counts how the atoms share the space.", "Our own script averages the atoms' charges, and gives any maximum of the density on a bond between two like atoms of a non-metal or metalloid to those atoms.", "Electrons between the atoms, as in an electride, count as an atom's unless the density has a maximum there.", "The values leave out spin–orbit coupling."], "structure": {"cell": {"a": 7.08, "b": 16.102, "c": 7.05}, "sites": [["Rb", "8j", 0.2484, 0.1677, 0], ["Cd", "4a", 0, 0, 0.25], ["Ga", "4b", 0.5, 0, 0.25], ["Sb", "8j", 0.2392, 0.4067, 0]], "relaxed_in": "r²SCAN+rVV10", "starting_structure": "a calculated one from the Alexandria database"}, "values": {"mean_charges_e": {"Rb": 0.73, "Cd": 0.2, "Ga": 0.18, "Sb": -0.92}, "mean_basin_volumes_Å3": {"Rb": 31.2, "Cd": 24.2, "Ga": 21.6, "Sb": 46.3}}, "ground_state": {"method": "r²SCAN+rVV10", "program": "our DFT code", "energy_above_hull_meV_per_atom": 26, "magnetic_order": "none"}, "run_times": {"this_property": ["Our DFT code, r²SCAN+rVV10 single point with Bader charges (12 atoms, 243 k-points): 26 s on 16 vCPUs (Intel Xeon)."]}}